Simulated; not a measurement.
{"formula": "LaOF", "space_group": "R-3m", "property": "point defect", "of": {"defect": "O on F's site"}, "method": {"name": "DD-RSH-CAM supercell at one k-point, with the atoms held where r²SCAN left them after a search in PBEsol, and corrected for its size", "program": "VASP 6.6.1, with our DFT code for the band gap and the permittivities, and pydefect 0.10.1 for the correction"}, "notes": ["Charges from +1 to −1 were calculated, in a supercell of 66 atoms whose images lie 10.7 Å apart. There, at one mean-value k-point, away from Γ, VASP relaxed nine defect structures with PBEsol, and then, with r²SCAN, the best at each charge that the defect held. A relaxation stops, often at its first step in the second functional, once it is predicted to gain under 4 meV more in the first or 8 meV in the second, and that gain is counted. One that runs out of steps may have up to 50 meV left. The size correction (after Kumagai and Oba) uses a static permittivity of 12.7 to 14.7 by axis.", "Only the nearest neighbours are listed, so longer bonds may be left out.", "In our tests on nine oxides of Zn, Cd or main-group metals, DD-RSH-CAM's gap was always wider than the measured one, by 0.7 eV on average. So this gap may be too wide, and levels may lie nearer one edge or both than is given.", "The remaining notes are on the crystal's structure and ground state.", "The gap in r²SCAN is typically 20 to 30% too narrow, by our tests."], "caution": "Some of these results are doubtful; see the notes after them.", "structure": {"cell": {"a": 4.049, "c": 20.224}, "sites": [["La", "6c", 0, 0, 0.2419], ["O", "6c", 0, 0, 0.1228], ["F", "6c", 0, 0, 0.3706]], "relaxed_in": "r²SCAN", "starting_structure": "a calculated one from the Materials Project"}, "values": {"host_band_gap_eV": 7.54, "stable_charges": [0, -1], "further_charges_may_be_stable": true, "transition_levels": [{"charges": "0/-1", "above_valence_band_eV": 2.26, "below_conduction_band_eV": 5.28}]}, "ground_state": {"method": "r²SCAN", "program": "our DFT code", "energy_above_hull_meV_per_atom": 0, "magnetic_order": "none"}, "notes_on_the_results": {"notes": ["VASP then ran DD-RSH-CAM on three of the defect's structures and on the perfect cell, with the atoms held. Those are the states that were stable in r²SCAN or might become so, and the hybrid hasn't tested any other charge. The valence-band top is the perfect cell's highest level, moved by r²SCAN's step from its k-point to the true top, and the gap of 7.5 eV is DD-RSH-CAM's by our DFT code. DD-RSH-CAM's share of exact exchange falls from 100% at short range to 29% at long range, which is the inverse of the crystal's electronic permittivity, and is half way between at 0.3 Å.", "As the Fermi level rises through the gap, the defect's charge goes from 0 to −1. (0/−1) lies 2.26 eV above the valence-band top and 5.28 eV below the conduction-band bottom. No positive state was found to be stable in the gap (but no starting structure put a second hole into the first one's distortion).", "Counting from the valence-band top, the study from r²SCAN's energies, in HSE06's gap of 5.9 eV, has (0/−1) at 1.23 eV. That puts (0/−1) 4.62 eV below HSE06's conduction-band bottom. That study's energy at a charge of 0 isn't plain r²SCAN's, whose self-interaction tends to spread a carrier. The trapped hole's energy is taken from its orbital, as calculated in the same structure without that carrier.", "At a charge of −1, it has 4 La at 2.43 to 2.49 Å, 3 F at 2.87 Å and 3 O at 2.94 Å, where F had 4 La at 2.59 Å, 3 F at 2.78 Å and 3 O at 2.91 Å. At a charge of 0, with one unpaired electron and 88% of the atoms' spin on one O, it has 4 La at 2.54 to 2.63 Å, 3 O at 2.75 to 2.94 Å and 3 F at 2.78 to 2.83 Å, where F had 4 La at 2.59 Å, 3 F at 2.78 Å and 3 O at 2.91 Å.", "At a charge of +1, DD-RSH-CAM leaves a force of 0.8 eV/Å, net of any in the perfect cell, on an atom of a localised state that misses being stable by 0.10 eV, so that state might gain up to some tenths of an eV by relaxing. With self-interaction taken out, the study in r²SCAN traps a hole 1.23 eV from the valence-band top, at a charge of 0. Methods can differ by half an eV or more on such a carrier, even on one structure.", "Much of the conduction-band bottom lies on La, whose 4f levels r²SCAN misplaces, so the defect's levels are less sure than usual."], "on_the_method": {"known_error": "This sort of defect wasn't checked systematically, but donors' levels deeper than 0.1 eV were 0.4 eV from measured ones on average, and anion vacancies' 0.2 eV."}}, "run_times": {"this_property": ["Our DFT code, r²SCAN DFPT permittivity and Born charges with their ground state (6 atoms, 108 k-points, further k-points of its own for the field's response): 14 s on 4 vCPUs (AMD EPYC).", "Our DFT code, RPA@r²SCAN dielectric matrix at one q-point with its ground state (6 atoms, 4 k-points, 859 empty bands, 150 eV screening cutoff): 8 s on 4 vCPUs (AMD EPYC).", "Our DFT code, DD-RSH-CAM single point (6 atoms, 64 k-points): 13 s on 16 vCPUs (AMD EPYC).", "Our DFT code, DD-RSH-CAM's screened stand-in single point with band energies (6 atoms, 64 k-points, bands at 1 k-point): 21 s on 16 vCPUs (AMD EPYC).", "Our DFT code, r²SCAN single point (6 atoms, 108 k-points): 5 s on 4 vCPUs (AMD EPYC).", "Our DFT code, HSE06 single point with band energies (6 atoms, 64 k-points, bands at 1 k-point): 16 s on 16 vCPUs (AMD EPYC).", "Our DFT code, r²SCAN single point with band energies (6 atoms, 196 k-points, bands at 4 k-points): 5 s on 4 vCPUs (AMD EPYC).", "Our DFT code, r²SCAN DFPT Γ-point phonons, permittivity and Born charges with their ground state (6 atoms, 108 k-points, further k-points of its own for the field's response): 23 s on 4 vCPUs (AMD EPYC).", "pydefect, finite-size charge corrections, 16 runs: 2 s each on 4 vCPUs, summing to 32 s.", "Its runs, timed or not, include those on the perfect crystal, and the semilocal search for the defect's structures."]}}